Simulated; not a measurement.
{"formula": "Mg4Sb2O9", "space_group": "P-3c1", "property": "band gap under pressure", "method": {"name": "r²SCAN, from cells of slightly less and more volume with the shape and atoms relaxed, at 0 K", "program": "dft", "known_error": "In our tests of r²SCAN on nine mostly stiff crystals without moments, the gap's dE/d ln V was on average 1.0 eV from the measured one and its dE/dP 7 meV per GPa, though a soft crystal's error per GPa can be many times that."}, "notes": ["The slopes leave out spin–orbit coupling, which can change them.", "The remaining notes are on the crystal's structure and ground state.", "The gap in r²SCAN is typically 20 to 30% too narrow, by our tests."], "values": {"gap_slope_with_pressure_meV_per_GPa": 41.6, "gap_slope_with_log_volume_eV": -6.49, "least_direct_gap_slope_with_log_volume_eV": -6.51, "hydrostatic_bulk_modulus_GPa": 156}, "structure": {"cell": {"a": 5.169, "c": 13.962}, "sites": [["Mg", "4d", "1/3", "2/3", 0.0175], ["Mg", "4d", "1/3", "2/3", 0.3131], ["Sb", "4c", 0, 0, 0.1441], ["O", "6f", 0.2864, 0, 0.25], ["O", "12g", 0.0288, 0.3525, 0.9144]], "relaxed_in": "r²SCAN", "starting_structure": "a calculated one from the Alexandria database"}, "ground_state": {"method": "r²SCAN", "program": "dft", "energy_above_hull_meV_per_atom": 0, "band_gap_eV": 3.73, "band_gap_with_spin_orbit_eV": 3.74, "magnetic_order": "none"}, "notes_on_the_results": {"notes": ["With 2% less and more volume (steps of 0.02 in ln V), and the shape and atoms relaxed, the pressure changes by +3.26 and −2.99 GPa, which is a bulk modulus of 156 GPa. Each 1% of volume changes a by 0.32% and c by 0.37%.", "The r²SCAN gap changes by +130 meV when squeezed and by −129 meV when stretched, so dE/d ln V is −6.49 eV and dE/dP is 41.6 meV per GPa.", "The least direct gap changes by +131 meV when squeezed and by −130 meV when stretched, so its dE/d ln V is −6.51 eV and its dE/dP is 41.7 meV per GPa."]}, "run_times": {"this_property": ["r²SCAN relaxation in a fixed cell, 5 runs (30 atoms, 144 k-points): from 9 s (1 step) to 30 s (5 steps) on 16 vCPUs (AMD EPYC), summing to 81 s.", "r²SCAN single point with band energies, 3 runs (30 atoms, 36 k-points, bands at 14 k-points): 16 to 17 s each on 4 vCPUs (AMD EPYC), summing to 49 s.", "Together these used 25 vCPU-minutes."]}}